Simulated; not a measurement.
{"series": "Guests put into the same voids of amorphous TiSi, in which only the guest changes", "guest": "Ru", "host": "amorphous TiSi", "what": "One extra Ru atom, put in turn into each cell's roomiest void and the roomiest that lies 4.5 Å or more from that, and the lowest way that was found out of the place in which it comes to rest. That can be the site of a host atom, which it has pushed away. These are single hops, often uphill or with neighbours moving too, and not a path across the film.", "method": "Plane-wave PAW DFT in our DFT code, in neutral cells at the host's own lattice, with a Gaussian smearing of 0.1 eV and no vibrational terms. r²SCAN relaxed the atoms to about 0.025 eV/Å, and ran climbing-image elastic bands to 0.06, at the one k-point (¼, ¼, ¼) and without the program's default test that a top has only one unstable direction. Its energies are single points with a search for lower electronic states, on a shifted 2×2×2 mesh, with a smooth cutoff centred on 510 eV, and are extrapolated to no smearing. PBEsol and RPBE have the same structures, scaled to the host's volume in that functional, with no relaxation or search of their own, so a very low barrier can come out negative. They start from r²SCAN's state, or for a foreign guest from V to Ni afresh, with a moment on it.", "search": "The learned potential PET-MAD-S 1.6 let the guest fall, up to six times, to any lower state that it found within 2 Å or behind a barrier under 0.3 eV. It then pulled it in up to 16 directions until it rested in a well 2 Å or more away, and relaxed up to six of those paths. r²SCAN ran up to four of the lowest. From r²SCAN's start, another learned potential then made bands to up to 32 points around the guest, and r²SCAN ran up to three of the lowest. Where r²SCAN met a lower start, both searches proposed again from there, for up to six rounds in all. r²SCAN's lowest band from the last start that moves the guest 1.8 Å or more is given, with any that ends in a well preferred. In 1 of the voids a like guest's result pointed to a much lower path or site, so its path, or its whole structure with this guest in its place, was tried too, with more rounds from any lower start. ", "definitions": "The solution energy is the cell's with the guest, less the host's and that of an atom of the guest's element. Where the host relaxed to a lower state once the guest was taken out, that state is the reference (host_settled_by_eV). The barrier is the path's top over its start, and the top over the element is the sum of those two. Any settling of the glass along the path counts in its top and end. An element's reference is its crystal, relaxed in each functional: hexagonal close-packed Ru. A rate is (kT/h) exp(−barrier/kT), with that prefactor assumed, for a guest that is already at the start. It ignores the hop back, and so is no rate of diffusion. Neighbours lie within 0.45 Å of the sum of the two covalent radii. Charges and volumes are Bader's, and are null where the program warned of unstable basins at or beside the guest, and for Be, whose charges proved erratic. Moments are Hirshfeld's, and in a host that is otherwise no magnet a small one on the cell alone may be an artefact. atoms_near lists those within 3.6 Å of the guest, by their x, y and z from it in Å. band is at the one k-point, and gives each image's distance of the guest from its start in Å, and its energy in eV. Of the other bands, an unfinished one was usually stopped as too high, so its top is no saddle, and one to no well ends under 0.05 eV below its top. band's_warnings are the program's own codes. estimated_change_at_a_relaxed_volume_eV comes from the pressures and the bulk modulus, and isn't included in any value.", "lab_check": "This missed its check. It rests on three loose measurements of Cu's activation energy, with a mark of 25% on average. The last probably includes the energy of solution, and our mean top over the element is 58% under it. We found no value that we could use for amorphous Ta–N, Ta–Si–N, Ti–Si–N, W–N or a carbide. In 32 scored cases in metallic glasses the same barrier was on average 53% off, and too low in all. So these single hops' barriers and rates shouldn't be taken for those of long-range diffusion. No solution energy was checked.", "known_errors": "Sites differ, so in nitrides and carbides a case's mean solution energy has a standard error of about 0.24 eV (34% of its typical size), and its mean barrier one of 0.23 eV (18%). In other hosts those are 0.16 eV (26%) and 0.18 eV (16%). A missed path leaves a barrier too high, and a missed site leaves a solution energy too high and usually its barrier too low. A settling of the glass that no run exposed counts as binding, and leaves a solution energy too low. The later rounds of the search lowered the first round's top by over 0.1 eV in 161 of 791 voids. In 5% of hops the motion across the top is chiefly the host's, so the barrier of the guest's own step may differ. In 15 cases, a search twice as hard from another seed moved 90 solution energies by a mean of 0.24 eV (31% of their mean size): 22 down and 14 up by over 0.1 eV, and at worst by 2.0. It moved 88 barriers by a mean of 0.29 eV (22% of their mean size): 22 down and 24 up by over 0.1 eV, and at worst by 2.5. It moved those 15 cases' mean barriers by a mean of 0.16 eV (12% of their mean size). Going from the one k-point to the mesh moved 1309 barriers of voids and vacancies by a mean of 0.05 eV (5% of their mean size), and a 3×3×3 mesh then moved 16 voids' barriers by a mean of 0.02 eV (1% of their mean size). VASP's r²SCAN, on the same structures, differed from 23 barriers by a mean of 0.005 eV (0.5% of their mean size). The test of a top's order left 13 voids' barriers unchanged, 12 of them in metallic glasses. Three more, in trial cells of nitrides, gave no comparison, as the repeat found a lower start. No larger cell was tried.", "the_host": {"cells": "3 periodic cells with no surface, chosen from four or five for a low energy and no strong Bragg peak, though so small a cell can be partly ordered or demixed. Learned potentials quenched them from the melt (NEP89, under 1 GPa, at about 2, 10 and 30 K/ps). The learned PET-MAD-S 1.6 annealed each briefly and kept whichever of 450 or more local disturbances, swaps of unlike atoms among them, lowered it, and r²SCAN relaxed it to about zero stress. Such a glass can still settle further, and a deposited film can be more porous, less pure or crystalline.", "atoms_in_a_cell": {"Si": 54, "Ti": 54}, "in_r²SCAN_without_spin": {"density_g_cm3": 4.21, "one_cell's_rough_bulk_modulus_GPa": 140, "states_at_the_Fermi_level_per_eV_and_atom": 0.58, "mean_Bader_charges_e": {"Si": -1.16, "Ti": 1.16}}}, "over_the_voids": {"solution_energy_eV": {"count": 6, "mean": {"r²SCAN": -1.14, "PBEsol": -0.97, "RPBE": -1.03}, "r²SCAN's_range": [-1.54], "r²SCAN's_standard_error": 0.16, "methods'_agreement_beyond_0.05_eV": {"on_each_member's_sign": {"agree": 6, "disagree": 0}, "on_each_pair's_order": {"agree": 14, "disagree": 1}}}, "barrier_eV": {"count": 6, "mean": {"r²SCAN": 1.37, "PBEsol": 1.4}, "r²SCAN's_range": [0.77, 2.23], "r²SCAN's_standard_error": 0.21, "methods'_agreement_beyond_0.05_eV": {"on_each_member's_sign": {"agree": 6, "disagree": 0}, "on_each_pair's_order": {"agree": 12, "disagree": 0, "too_close_to_tell": 3}}}, "top_over_the_element_eV": {"count": 6, "mean": {"r²SCAN": 0.22, "RPBE": 0.24}, "r²SCAN's_range": [-0.4, 0.83], "r²SCAN's_standard_error": 0.18, "methods'_agreement_beyond_0.05_eV": {"on_each_member's_sign": {"agree": 5, "disagree": 1}, "on_each_pair's_order": {"agree": 14, "disagree": 1}}}}, "voids": [{"cell": 1, "solution_energy_eV": {"r²SCAN": -1.54, "PBEsol": -1.32, "RPBE": -1.37}, "barrier_eV": {"r²SCAN": 1.15, "PBEsol": 1.08, "RPBE": 1.04}, "top_over_the_element_eV": {"r²SCAN": -0.4, "PBEsol": -0.23}, "end_over_start_eV": {"r²SCAN": 0.84, "PBEsol": 0.8, "RPBE": 0.79}, "log10_of_the_hop's_rate_per_s": {"100 °C": {"r²SCAN": -2.6, "PBEsol": -1.8, "RPBE": -1.2, "spread": 1.4}, "400 °C": {"r²SCAN": 4.6, "PBEsol": 5.0, "RPBE": 5.3, "spread": 0.7}}, "host_settled_by_eV": {"r²SCAN": 0.14}, "in_r²SCAN": {"start's_distance_from_the_void_Å": 0.7, "at_the_start": {"neighbours": {"Si": {"count": 6, "shortest_Å": 2.27, "mean_Å": 2.41}, "Ti": {"count": 5, "shortest_Å": 2.84, "mean_Å": 3.07}}, "charge_e": -1.44, "volume_Å³": 18.9, "moment_μB": 0.0, "atoms_near": "Si -1.51 -0.25 1.68; Si 1.62 -0.19 -1.68; Si 0.10 2.25 -0.75; Si -1.96 -0.37 -1.31; Si 1.80 -1.74 0.18; Si 1.88 1.55 0.76; Ti 1.22 -0.60 2.49; Ti -0.16 -2.48 -1.45; Ti -0.46 2.11 1.95; Ti 0.03 1.18 -3.14; Ti -0.75 -2.88 1.59"}, "host_atoms_displaced_over_1_Å_at_the_start": {"Si": 2, "Ti": 1}, "rise_in_the_cell's_pressure_on_insertion_GPa": 1.13, "estimated_change_at_a_relaxed_volume_eV": {"solution_energy": -0.07, "barrier": -0.02}, "at_the_top": {"neighbours": {"Si": {"count": 6, "shortest_Å": 2.35, "mean_Å": 2.44}, "Ti": {"count": 5, "shortest_Å": 2.61, "mean_Å": 2.92}}, "charge_e": -1.37, "volume_Å³": 18.1, "moment_μB": 0.0, "atoms_near": "Si -2.07 -0.42 1.05; Si 0.48 -0.89 2.16; Si 2.39 0.07 0.01; Si 0.94 2.15 0.73; Si -1.54 0.49 -1.90; Si 1.29 -1.00 -1.99; Ti 1.09 1.54 -1.80; Ti 0.89 -2.57 0.15; Ti -1.41 2.48 -0.25; Ti -1.31 -2.10 -1.56; Si -1.29 -2.65 1.28; Ti 0.13 1.35 3.21"}, "moving_most_across_the_top": "Si, 2.4 Å from the guest", "at_the_end": {"neighbours": {"Si": {"count": 7, "shortest_Å": 2.27, "mean_Å": 2.5}, "Ti": {"count": 5, "shortest_Å": 2.61, "mean_Å": 2.84}}, "charge_e": -1.46, "volume_Å³": 17.7, "moment_μB": 0.0}, "jump_Å": 2.29, "neighbours_left_behind": 5, "other_atoms_that_moved_over_1_Å": ["Si 1.8", "Si 1.4"], "band": [[0.0, 0.0], [0.2, 0.34], [0.6, 0.82], [1.2, 1.19], [1.8, 0.99], [1.9, 0.92], [1.9, 1.14], [1.9], [2.0, 1.11], [2.1, 1.01], [2.3, 0.92]], "other_bands'_tops_eV": ["2.10", "2.15", "2.15", "2.30", "1.87 (to no well)"], "moved_with_spin": false, "rise_in_the_cell's_pressure_from_start_to_top_GPa": 0.15}}, {"cell": 1, "solution_energy_eV": {"r²SCAN": -1.26, "PBEsol": -0.91, "RPBE": -1.09}, "barrier_eV": {"r²SCAN": 1.06, "PBEsol": 1.02, "RPBE": 0.94}, "top_over_the_element_eV": {"r²SCAN": -0.2, "PBEsol": 0.11, "RPBE": -0.15}, "end_over_start_eV": {"r²SCAN": 0.39, "PBEsol": 0.41, "RPBE": 0.3}, "log10_of_the_hop's_rate_per_s": {"100 °C": {"r²SCAN": -1.5, "PBEsol": -0.9, "RPBE": 0.2, "spread": 1.7}, "400 °C": {"r²SCAN": 5.2, "PBEsol": 5.5, "RPBE": 6.1, "spread": 0.9}}, "in_r²SCAN": {"start's_distance_from_the_void_Å": 0.6, "at_the_start": {"neighbours": {"Si": {"count": 6, "shortest_Å": 2.33, "mean_Å": 2.46}, "Ti": {"count": 6, "shortest_Å": 2.57, "mean_Å": 2.97}}, "charge_e": -1.31, "volume_Å³": 18.2, "moment_μB": 0.0, "atoms_near": "Si -2.00 1.14 -0.35; Si 1.82 1.50 -0.34; Si 0.63 -0.06 -2.31; Si -0.52 2.09 1.32; Si 1.14 -1.75 1.45; Ti -0.56 -2.49 -0.34; Si -1.13 -0.98 2.12; Ti 1.42 0.62 2.25; Ti 2.41 -1.21 -0.84; Ti -0.10 2.47 -1.71; Ti -1.96 0.01 -2.63; Ti -3.09 -1.38 0.34"}, "host_atoms_displaced_over_1_Å_at_the_start": {"Si": 1, "Ti": 1}, "rise_in_the_cell's_pressure_on_insertion_GPa": 1.62, "estimated_change_at_a_relaxed_volume_eV": {"solution_energy": -0.09, "barrier": -0.02}, "at_the_top": {"neighbours": {"Si": {"count": 4, "shortest_Å": 2.34, "mean_Å": 2.42}, "Ti": {"count": 5, "shortest_Å": 2.52, "mean_Å": 2.82}}, "charge_e": -1.33, "volume_Å³": 20.5, "moment_μB": 0.0, "atoms_near": "Si -1.25 0.97 -1.73; Si -1.13 -1.78 1.05; Si 0.06 2.44 -0.06; Ti -0.37 1.06 2.26; Si 2.13 -1.38 0.27; Ti 2.21 1.15 0.74; Ti 0.06 -2.18 -1.48; Ti -2.69 -1.29 -1.00; Ti -2.56 1.91 0.27; Si 2.45 1.87 -1.75"}, "moving_most_across_the_top": "the guest", "at_the_end": {"neighbours": {"Si": {"count": 5, "shortest_Å": 2.37, "mean_Å": 2.53}, "Ti": {"count": 8, "shortest_Å": 2.56, "mean_Å": 3.08}}, "charge_e": null, "moment_μB": 0.0}, "jump_Å": 2.22, "neighbours_left_behind": 5, "other_atoms_that_moved_over_1_Å": ["Si 2.0"], "band": [[0.0, 0.0], [0.2, 0.14], [0.6, 0.6], [1.1, 0.98], [1.5, 1.03], [1.8, 0.84], [2.1, 0.55], [2.2, 0.44], [2.2, 0.38]], "other_bands'_tops_eV": ["1.04", "1.63", "1.93", "1.93", "1.73 (unfinished)"], "moved_with_spin": false, "rise_in_the_cell's_pressure_from_start_to_top_GPa": 0.19}}, {"cell": 2, "solution_energy_eV": {"r²SCAN": -1.4, "PBEsol": -1.25, "RPBE": -1.25}, "barrier_eV": {"r²SCAN": 2.23, "PBEsol": 2.38, "RPBE": 2.12}, "top_over_the_element_eV": {"r²SCAN": 0.83, "PBEsol": 1.13, "RPBE": 0.87}, "end_over_start_eV": {"r²SCAN": 1.88, "PBEsol": 1.96, "RPBE": 1.77}, "log10_of_the_hop's_rate_per_s": {"100 °C": {"r²SCAN": -17.2, "PBEsol": -19.3, "RPBE": -15.7, "spread": 3.6}, "400 °C": {"r²SCAN": -3.5, "PBEsol": -4.7, "RPBE": -2.7, "spread": 2.0}}, "in_r²SCAN": {"start's_distance_from_the_void_Å": 0.3, "at_the_start": {"neighbours": {"Si": {"count": 5, "shortest_Å": 2.29, "mean_Å": 2.42}, "Ti": {"count": 7, "shortest_Å": 2.58, "mean_Å": 3.05}}, "charge_e": -1.37, "volume_Å³": 18.9, "moment_μB": 0.0}, "host_atoms_displaced_over_1_Å_at_the_start": {}, "rise_in_the_cell's_pressure_on_insertion_GPa": 0.88, "estimated_change_at_a_relaxed_volume_eV": {"solution_energy": -0.03, "barrier": -0.07}, "at_the_top": {"neighbours": {"Si": {"count": 5, "shortest_Å": 2.25, "mean_Å": 2.37}, "Ti": {"count": 7, "shortest_Å": 2.39, "mean_Å": 3.03}}, "charge_e": -1.46, "volume_Å³": 18.8, "moment_μB": 0.0, "atoms_near": "Si -0.01 0.70 -2.14; Si 1.40 0.73 1.63; Si -2.23 0.39 0.76; Ti -0.46 -1.90 -1.39; Si 2.40 -0.54 -0.08; Si -0.96 -2.04 1.05; Ti -0.67 -0.08 2.76; Ti -0.34 2.73 1.37; Ti -2.50 0.63 -1.79; Ti 2.40 1.76 -1.12; Ti 1.63 -1.87 1.99; Ti 1.95 -0.84 -2.64; Si 1.94 -2.71 -0.94; Si -3.03 -1.71 -0.69"}, "moving_most_across_the_top": "the guest", "at_the_end": {"neighbours": {"Si": {"count": 6, "shortest_Å": 2.32, "mean_Å": 2.44}, "Ti": {"count": 6, "shortest_Å": 2.33, "mean_Å": 2.94}}, "charge_e": -1.43, "volume_Å³": 17.7, "moment_μB": 0.0}, "jump_Å": 2.66, "neighbours_left_behind": 6, "other_atoms_that_moved_over_1_Å": ["Ti 1.9", "Si 1.4"], "band": [[0.0, 0.0], [0.1, 0.4], [0.4, 1.26], [1.3, 1.97], [1.6, 2.26], [2.1, 1.94], [2.5, 2.02], [2.7, 1.83]], "other_bands'_tops_eV": ["2.34", "2.34", "2.37", "2.55", "2.55 (unfinished)"], "moved_with_spin": false, "rise_in_the_cell's_pressure_from_start_to_top_GPa": 0.78}}, {"cell": 2, "doubts": ["Some of these results are doubtful; see the notes after them."], "solution_energy_eV": {"r²SCAN": -1.04, "PBEsol": -0.8, "RPBE": -0.88}, "barrier_eV": {"r²SCAN": 1.48, "PBEsol": 1.4, "RPBE": 1.35}, "top_over_the_element_eV": {"r²SCAN": 0.45, "PBEsol": 0.6, "RPBE": 0.47}, "end_over_start_eV": {"r²SCAN": 0.78, "PBEsol": 0.82, "RPBE": 0.73}, "log10_of_the_hop's_rate_per_s": {"100 °C": {"r²SCAN": -7.1, "PBEsol": -6.1, "RPBE": -5.4, "spread": 1.7}, "400 °C": {"r²SCAN": 2.0, "PBEsol": 2.6, "RPBE": 3.0, "spread": 1.0}}, "host_settled_by_eV": {"r²SCAN": 0.06}, "in_r²SCAN": {"start's_distance_from_the_void_Å": 4.7, "at_the_start": {"neighbours": {"Si": {"count": 4, "shortest_Å": 2.26, "mean_Å": 2.29}, "Ti": {"count": 8, "shortest_Å": 2.65, "mean_Å": 3.04}}, "charge_e": -1.84, "volume_Å³": 21.0, "moment_μB": 0.0, "cell's_moment_μB": 0.4, "atoms_near": "Si -0.38 -1.40 -1.73; Si -1.30 1.77 0.55; Si 2.15 0.77 0.17; Si -1.31 -0.93 1.71; Ti 1.33 -1.00 2.06; Ti 2.19 -1.73 -0.88; Ti -2.30 0.82 -1.63; Ti 1.46 0.67 -2.52; Ti -0.30 -3.06 0.62; Ti 0.80 2.36 1.95; Ti -2.78 -1.63 -0.27; Ti 0.24 3.09 -1.09"}, "host_atoms_displaced_over_1_Å_at_the_start": {"Si": 2, "Ti": 1}, "rise_in_the_cell's_pressure_on_insertion_GPa": 1.16, "estimated_change_at_a_relaxed_volume_eV": {"solution_energy": -0.06, "barrier": -0.02}, "at_the_top": {"neighbours": {"Si": {"count": 3, "shortest_Å": 2.34, "mean_Å": 2.44}, "Ti": {"count": 6, "shortest_Å": 2.45, "mean_Å": 2.98}}, "charge_e": -1.07, "volume_Å³": 20.1, "moment_μB": 0.0, "atoms_near": "Si 0.02 -0.41 2.30; Si 2.38 -0.41 0.29; Ti 0.93 2.06 -0.94; Ti -1.92 -0.58 -1.50; Si 0.20 -2.30 -1.06; Ti 1.59 1.48 2.07; Si -0.79 -2.47 1.77; Si -2.87 1.28 0.31; Ti 2.07 -0.52 -2.35; Si -0.21 3.01 1.22; Ti -1.57 1.37 2.62; Ti -2.79 -0.91 1.72; Si -0.26 -1.21 -3.29; Si -1.75 2.91 -0.95; Ti 1.81 -2.19 2.14"}, "moving_most_across_the_top": "the guest", "at_the_end": {"neighbours": {"Si": {"count": 5, "shortest_Å": 2.38, "mean_Å": 2.56}, "Ti": {"count": 7, "shortest_Å": 2.42, "mean_Å": 3.0}}, "charge_e": -1.04, "volume_Å³": 18.9, "moment_μB": 0.0}, "jump_Å": 2.16, "neighbours_left_behind": 6, "other_atoms_that_moved_over_1_Å": ["Si 1.8"], "band": [[0.0, 0.0], [0.1, 0.17], [0.1, 0.82], [0.2, 0.93], [0.3, 0.68], [0.5, 0.77], [0.8, 1.09], [1.4, 1.44], [1.8, 1.1], [2.2, 0.73]], "other_bands'_tops_eV": ["1.98", "2.25 (unfinished)", "2.44 (unfinished)"], "moved_with_spin": false, "rise_in_the_cell's_pressure_from_start_to_top_GPa": 0.2}, "notes_on_the_results": {"doubts": ["The guest was still finding lower places when its search ended, so fewer ways out of the last were tried."]}}, {"cell": 3, "solution_energy_eV": {"r²SCAN": -1.17, "PBEsol": -1.03, "RPBE": -1.09}, "barrier_eV": {"PBEsol": 1.49, "RPBE": 1.45}, "top_over_the_element_eV": {"PBEsol": 0.45, "RPBE": 0.35}, "end_over_start_eV": {"PBEsol": 1.1, "RPBE": 1.1}, "log10_of_the_hop's_rate_per_s": {"100 °C": {"r²SCAN": -7.6, "PBEsol": -7.2, "RPBE": -6.7, "spread": 0.9}, "400 °C": {"r²SCAN": 1.8, "PBEsol": 2.0, "RPBE": 2.3, "spread": 0.5}}, "in_r²SCAN": {"start's_distance_from_the_void_Å": 0.7, "at_the_start": {"neighbours": {"Si": {"count": 4, "shortest_Å": 2.31, "mean_Å": 2.41}, "Ti": {"count": 8, "shortest_Å": 2.5, "mean_Å": 2.88}}, "charge_e": -1.58, "volume_Å³": 19.7, "moment_μB": 0.0}, "host_atoms_displaced_over_1_Å_at_the_start": {"Si": 1}, "rise_in_the_cell's_pressure_on_insertion_GPa": 1.29, "estimated_change_at_a_relaxed_volume_eV": {"solution_energy": -0.06, "barrier": 0.01}, "at_the_top": {"neighbours": {"Si": {"count": 4, "shortest_Å": 2.32, "mean_Å": 2.61}, "Ti": {"count": 7, "shortest_Å": 2.56, "mean_Å": 2.82}}, "charge_e": -1.46, "volume_Å³": 21.4, "moment_μB": 0.0}, "moving_most_across_the_top": "the guest", "at_the_end": {"neighbours": {"Si": {"count": 4, "shortest_Å": 2.41, "mean_Å": 2.5}, "Ti": {"count": 8, "shortest_Å": 2.55, "mean_Å": 3.02}}, "charge_e": -1.18, "volume_Å³": 21.0, "moment_μB": 0.0}, "jump_Å": 2.93, "neighbours_left_behind": 6, "other_atoms_that_moved_over_1_Å": ["Si 1.9", "Si 1.4", "Si 1.2", "Si 1.1"], "band": [[0.0, 0.0], [0.4, 0.67], [1.0, 0.89], [1.2, 0.94], [1.2, 0.96], [1.6, 1.14], [1.7, 1.17], [1.8, 1.28], [2.3, 1.47], [2.8, 1.36], [2.9, 1.19]], "other_bands'_tops_eV": ["1.69", "1.77 (unfinished)", "1.93 (unfinished)", "2.01 (unfinished)", "2.40 (unfinished)"], "moved_with_spin": false, "rise_in_the_cell's_pressure_from_start_to_top_GPa": -0.09}}, {"cell": 3, "took_the_site_of_a_host_atom": "Si", "solution_energy_eV": {"PBEsol": -0.49, "RPBE": -0.48}, "barrier_eV": {"r²SCAN": 0.77, "PBEsol": 1.04, "RPBE": 0.74}, "top_over_the_element_eV": {"PBEsol": 0.55, "RPBE": 0.26}, "end_over_start_eV": {"r²SCAN": -0.61, "PBEsol": -0.59, "RPBE": -0.57}, "log10_of_the_hop's_rate_per_s": {"100 °C": {"r²SCAN": 2.5, "PBEsol": -1.2, "RPBE": 2.9, "spread": 4.1}, "400 °C": {"r²SCAN": 7.4, "PBEsol": 5.4, "RPBE": 7.6, "spread": 2.2}}, "in_r²SCAN": {"start's_distance_from_the_void_Å": 3.0, "at_the_start": {"neighbours": {"Si": {"count": 4, "shortest_Å": 2.36, "mean_Å": 2.58}, "Ti": {"count": 8, "shortest_Å": 2.47, "mean_Å": 2.94}}, "charge_e": -1.28, "volume_Å³": 20.5, "moment_μB": 0.0, "atoms_near": "Si -1.83 -1.33 -0.69; Ti 2.01 -0.33 -1.39; Si -1.02 -1.49 1.74; Ti 1.55 1.90 0.61; Ti -1.96 0.91 1.42; Si -0.81 2.56 -0.40; Si 2.48 -0.48 1.06; Ti 0.51 0.45 2.89; Ti 1.21 -2.62 1.13; Ti -0.07 1.82 -2.69; Ti -2.84 0.96 -1.33; Ti -0.18 -2.55 -2.18; Si -1.50 -0.33 -3.17"}, "host_atoms_displaced_over_1_Å_at_the_start": {"Si": 3, "Ti": 2}, "rise_in_the_cell's_pressure_on_insertion_GPa": 1.24, "estimated_change_at_a_relaxed_volume_eV": {"solution_energy": -0.05, "barrier": -0.08}, "at_the_top": {"neighbours": {"Si": {"count": 4, "shortest_Å": 2.3, "mean_Å": 2.41}, "Ti": {"count": 6, "shortest_Å": 2.31, "mean_Å": 3.02}}, "charge_e": -1.25, "volume_Å³": 20.5, "moment_μB": 0.0}, "moving_most_across_the_top": "the guest", "at_the_end": {"neighbours": {"Si": {"count": 5, "shortest_Å": 2.39, "mean_Å": 2.61}, "Ti": {"count": 6, "shortest_Å": 2.46, "mean_Å": 2.84}}, "charge_e": -1.14, "volume_Å³": 18.9, "moment_μB": 0.0}, "jump_Å": 2.88, "neighbours_left_behind": 7, "other_atoms_that_moved_over_1_Å": ["Si 1.9"], "band": [[0.0, 0.0], [0.8, 0.41], [1.1, 0.83], [1.3, 0.48], [1.9, 0.85], [2.3, -0.04], [2.9, -0.46]], "other_bands'_tops_eV": ["0.85", "0.85", "1.22", "1.33", "1.38 (unfinished)"], "moved_with_spin": false, "rise_in_the_cell's_pressure_from_start_to_top_GPa": 0.72}}], "run_times": ["a search for paths on the learned potential PET-MAD-S 1.6 (109 atoms): 2,642 s on 16 vCPUs (AMD EPYC).", "r²SCAN relaxations and elastic bands in our DFT code, for a guest in a void, 18 runs (109 atoms): 46 to 125 s each on one H200.", "searches for saddles and their ends with a learned potential, and not DFT, 10 runs (109 atoms): 53 to 202 s each on one shared H100.", "r²SCAN relaxations and elastic bands in our DFT code, for a guest in a void (109 atoms): 32 s on one H100.", "searches for lower electronic states, and single points in r²SCAN, PBEsol and RPBE, in our DFT code, 2 runs (108 to 109 atoms): 35 to 127 s each on one H100.", "searches for lower electronic states, and single points in r²SCAN, PBEsol and RPBE, in our DFT code, 9 runs (108 to 109 atoms): 31 to 137 s each on one H200.", "a search for paths on the learned potential PET-MAD-S 1.6, 2 runs (109 atoms): 2,956 to 3,092 s each on 4 vCPUs (AMD EPYC).", "r²SCAN relaxation of an element's crystal in our DFT code (2 atoms): 12 s on 8 vCPUs (AMD EPYC).", "PBEsol relaxation of an element's crystal in our DFT code (2 atoms): 9 s on 8 vCPUs (AMD EPYC).", "RPBE relaxation of an element's crystal in our DFT code (2 atoms): 8 s on 8 vCPUs (AMD EPYC)."]}